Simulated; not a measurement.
{"formula": "Mg2ZrIr3", "space_group": "Cmmm", "property": "electric field gradients and quadrupole couplings", "method": {"name": "r²SCAN", "program": "dft", "known_error": "These runs use's own PAW data, which differ from the ground state's."}, "notes": ["The gradients are for atoms at rest. Vzz is the tensor's principal value of largest size. A coupling is the size of eQVzz/h, for the isotope's tabulated quadrupole moment Q (Stone, IAEA, INDC(NDS)-0833, 2021). A site's number counts its element's sites in the structure's order.", "Spin–orbit coupling is left out, which can move the gradients at and beside Ir. In our tests it moved some heavy elements' by next to nothing, and Bi's in Bi₂Se₃ by over half."], "caution": "Some of these results are doubtful; see the notes after them.", "values": {"sites": {"Mg1": {"Vzz_1e21_V_per_m2": -0.34, "asymmetry": 0.39, "isotope": "25Mg", "quadrupole_coupling_size_MHz": 1.64, "highest_NQR_line_MHz": 0.477}, "Mg2": {"Vzz_1e21_V_per_m2": 0.23, "asymmetry": 0.48, "isotope": "25Mg", "quadrupole_coupling_size_MHz": 1.09, "highest_NQR_line_MHz": 0.315}, "Mg3": {"Vzz_1e21_V_per_m2": 0.15, "asymmetry": 0.88, "isotope": "25Mg", "quadrupole_coupling_size_MHz": 0.705, "highest_NQR_line_MHz": 0.19}, "Zr": {"Vzz_1e21_V_per_m2": null}, "Ir1": {"Vzz_1e21_V_per_m2": 5.67, "asymmetry": 0.38, "Vzz_axis": "along b", "isotope": "191Ir", "quadrupole_coupling_size_MHz": 112, "highest_NQR_line_MHz": 57.3}, "Ir2": {"Vzz_1e21_V_per_m2": -4.56, "asymmetry": 0.63, "Vzz_axis": "at 28° to its shortest bond (to Mg)", "isotope": "191Ir", "quadrupole_coupling_size_MHz": 89.9, "highest_NQR_line_MHz": 47.9}}}, "structure": {"cell": {"a": 4.49, "b": 13.444, "c": 6.261}, "sites": [["Mg", "2a", 0, 0, 0], ["Mg", "2d", 0, 0, 0.5], ["Mg", "4i", 0, 0.3321, 0], ["Zr", "4j", 0, 0.3383, 0.5], ["Ir", "4l", 0, 0.5, 0.2414], ["Ir", "8n", 0, 0.1669, 0.246]], "relaxed_in": "r²SCAN", "starting_structure": "a calculated one from the Alexandria database"}, "ground_state": {"method": "r²SCAN", "program": "dft", "energy_above_hull_meV_per_atom": 0, "magnetic_order": "none"}, "notes_on_the_results": {"notes": ["In 10²¹ V/m², Vzz comes out as −0.33 (asymmetry 0.87) at Zr. That isn't given as a value, since it changes much with the k-points.", "By Löwdin's projections in the DFT code, Ir1's d orbitals hold 8.38 electrons, and dxy + dx²−y² − (dxz + dyz)/2 − dz² is +0.10, with z along the axis of Vzz; Ir2's d orbitals hold 8.32 electrons, and dxy + dx²−y² − (dxz + dyz)/2 − dz² is −0.06, with z along the axis of Vzz. These counts move charge from anions to cations, so they compare only between sites with like neighbours, and to about 0.03 electron. A positive imbalance makes Vzz more positive, but uneven p orbitals, which aren't counted, often outweigh it.", "The gradient at Ir1 and Ir2 is less sure than the known error says.", "At Mg1, Mg2 and Mg3, a coarser mesh of k-points may change the gradient by up to a quarter, or by 0.04 × 10²¹ V/m² where it is small.", "Where the asymmetry is near 1, Vzz's sign and axis say little."]}, "run_times": {"this_property": ["r²SCAN single point with electric field gradients (12 atoms, 960 k-points): 52 s on 4 vCPUs (Intel Xeon).", "r²SCAN single point with electric field gradients on a coarser k-mesh as a check (12 atoms, 480 k-points): 32 s on 4 vCPUs (Intel Xeon).", "r²SCAN single point (12 atoms, 480 k-points): 19 s on 16 vCPUs (AMD EPYC).", "Together these used 11 vCPU-minutes."]}}